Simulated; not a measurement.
{"formula": "RbLaSi(CN2)4", "space_group": "I-4", "property": "Pockels effect", "method": {"name": "r²SCAN perturbation theory for χ⁽²⁾, the Raman tensors, the Born charges and the vibrations at Γ, in a clamped cell at 0 K and at low optical frequency", "program": "The DFT code, with our own scripts for combining those by Veithen, Gonze and Ghosez's formula", "known_error": "The error of these figures isn't known, since our tests against measurement counted no such run."}, "notes": ["The CN groups are held in one orientation here. In a real crystal such groups often turn or are disordered, which can average their share of the effect away.", "The remaining notes are on the crystal's structure and ground state.", "The gap in r²SCAN is typically 20 to 30% too narrow, by our tests."], "caution": "Some of these results are doubtful; see the notes after them.", "structure": {"cell": {"a": 8.516, "c": 6.865}, "sites": [["Rb", "2a", 0, 0, 0], ["La", "2c", 0, 0.5, 0.25], ["Si", "2d", 0, 0.5, 0.75], ["C", "8g", 0.1896, 0.2759, 0.632], ["N", "8g", 0.0956, 0.6222, 0.9089], ["N", "8g", 0.1566, 0.7446, 0.3338]], "relaxed_in": "r²SCAN", "starting_structure": "a calculated one from the Materials Project"}, "values": {"largest_r_pm_per_V": null, "largest_n3r_pm_per_V": null, "largest_n3r_over_the_permittivity_along_the_field_pm_per_V": null}, "ground_state": {"method": "r²SCAN", "program": "dft", "energy_above_hull_meV_per_atom": 23, "magnetic_order": "none"}, "notes_on_the_results": {"notes": ["This run failed a check, so its figures are only in these notes, as calculated, and aren't given as values. The polar vibrations' springs are so weak, above all that of the one at 28 cm⁻¹, that an error of 0.06 eV/Å² in the force constants could change the result by more than a quarter. That vibration's kinetic energy is 78% Rb.", "The electrons' response keeps r²SCAN's own gap, which is about 4.7 eV on its k-mesh, though a mesh can miss the band edges. The cell is clamped, as above its acoustic resonances, so the part that a piezoelectric strain adds is left out.", "r in pm/V, with its electrons' and its ions' parts in brackets, and x, y and z along a, b and c: r₁₃ = −4.49 (−0.08, −4.41), r₆₃ = +3.76 (−0.27, +4.02), r₅₁ = −0.50 (−0.10, −0.40), r₄₁ = +0.31 (−0.34, +0.64), and symmetry gives the rest.", "The largest coefficient for any polarisation of the light and direction of the field is 5.85 pm/V, for light polarised at θ = 90° from z and φ = −20° from x, and a field along c. The clamped permittivity along that field is 10.9.", "Of that coefficient, taken as positive, the electrons give −0.11 pm/V and the ions +5.96. The ions' largest parts come from the vibrations at 28 cm⁻¹ (+5.38 pm/V, with its kinetic energy 78% on Rb) and 124 cm⁻¹ (+1.56 pm/V, with 72% on N and 22% on C). An assumed error of 0.06 eV/Å² in the force constants could change the largest r by about 2.26 pm/V.", "The electrons' refractive index n at low frequency is 1.818 for light polarised across c and 1.617 along it. A field E changes the refractive index n by −n³rE/2.", "The product n³r reaches 35.2 pm/V, for about the same light and field as r.", "The ratio of n³r to the clamped permittivity along the field reaches 3.23 pm/V, for about the same light and field as r."]}, "run_times": {"this_property": ["r²SCAN DFPT Raman tensors and χ⁽²⁾ with their ground state (15 atoms, 3×3×3 k-mesh, further k-points of its own for the field's response): 41 s on 16 vCPUs (AMD EPYC).", "r²SCAN DFPT Γ-point phonons, permittivity and Born charges with their ground state (15 atoms, 45 k-points, further k-points of its own for the field's response): 26 s on 16 vCPUs (AMD EPYC).", "Together these used 18 vCPU-minutes."]}}